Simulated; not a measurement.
{"formula": "Zr4Fe3Rh", "space_group": "Pmmm", "property": "magnetic ground state among collinear orders", "method": {"name": "r²SCAN", "program": "dft", "known_error": "On metals of V to Ni other than oxides and halides in our tests, it told rightly whether a magnet has a net moment or is an antiferromagnet in 82 of 96, made strong magnets' net moments 14% too large on average, and gave moments to 13 of 22 that have no magnetic order. Its competing phases and elements may have used any of our builds. Put on one zero, their energies agreed within 0.13 meV per atom in nine of ten, but about one magnetic run in fifty ended in another state."}, "notes": ["The moments are spins alone, and a site's is that within a sphere whose radius is about 0.4 of its atom's shortest bond.", "A label such as Zr1 counts that element's sites, in the structure's order.", "Moments that are too large can reverse the polarisation's sign, as they do in iron.", "r²SCAN puts the magnetic metals Cr, Fe and Co too low in energy beside many of their compounds, so one that has been made can seem unstable, most of all where that element is among its competing phases.", "In our tests r²SCAN made most magnetic metals' net moments too large, a few by over half. A weak moment can be several times too large, and even a large one may not be real."], "caution": "Some of these results are doubtful; see the notes after them.", "values": {"magnetic_order": "ferrimagnetic", "kind_of_order_is_decided_in_this_method": false, "net_moment_μB_per_formula_unit": 2.32, "magnetisation_T": 0.2, "site_moments_μB": {"Zr1": -0.52, "Zr2": -0.34, "Zr3": -0.43, "Fe1": 1.82, "Fe2": 1.86, "Rh": 0.18}, "spin_polarisation_at_fermi_level_percent": -17, "list_of_orders": [{"order": "parallel spins on Fe1 and Fe2 with Zr1 opposed", "energy_meV_per_magnetic_atom": 0}, {"order": "spins opposed in all of the Fe1–Fe1 pairs at 3.21 Å, none of the Fe1–Fe2 pairs at 3.26 Å, none of the Fe2–Fe2 pairs at 4.53 Å and none at 4.61 Å", "energy_meV_per_magnetic_atom": 15.1}, {"order": "spins opposed in none of the Fe1–Fe1 pairs at 3.21 Å, half of the Fe1–Fe2 pairs at 3.26 Å, all of the Fe2–Fe2 pairs at 4.53 Å and all at 4.61 Å", "energy_meV_per_magnetic_atom": 15.4}]}, "structure": {"cell": {"a": 3.219, "b": 4.592, "c": 9.113}, "sites": [["Zr", "1a", 0, 0, 0], ["Zr", "1c", 0, 0, 0.5], ["Zr", "2r", 0, 0.5, 0.2423], ["Fe", "1f", 0.5, 0.5, 0], ["Fe", "2s", 0.5, 0, 0.2524], ["Rh", "1h", 0.5, 0.5, 0.5]], "relaxed_in": "r²SCAN", "starting_structure": "a calculated one from the Alexandria database"}, "ground_state": {"method": "r²SCAN", "program": "dft", "energy_above_hull_meV_per_atom": 89}, "notes_on_the_results": {"notes": ["By their coarse meshes of k-points, the list's energies can be several meV off.", "The polarisation is averaged over about 0.1 eV, and is negative since it favours the minority spin.", "The magnetic order is undecided, since the lowest states are too close to rank with confidence. One of them has opposed spins and no net moment, and the values are for another.", "This is the lowest state found from 23 collinear starts. The list's distances and energies, per Fe, are from rougher runs with fewer k-points, on the structure relaxed from parallel spins. With the two compared states relaxed and with the full k-points, the best other state whose large spins aren't parallel (spins opposed in none of the Fe1–Fe1 pairs at 3.21 Å, half of Fe1–Fe2 at 3.26 Å, all of Fe2–Fe2 at 4.53 Å and all at 4.61 Å) lies 2.6 meV per Fe higher. The list leaves out further states, from +19.1 up.", "The best other state, which lay at +15.4 meV per Fe in the rougher runs, has relaxed into a structure that differs from the ground state's by a strain of up to 2.0%. A start with parallel spins that is relaxed from there reaches no clearly lower form."]}}